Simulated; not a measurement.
{"formula": "Zr3ZnC2", "space_group": "P6_3/mmc", "property": "orbital make-up of the electronic states", "method": {"name": "r²SCAN, with Löwdin's projections of the states", "program": "our DFT code", "known_error": "In our tests on 61 crystals, our DFT code and VASP agreed within 0.05 eV on a centre and 1 point on a share nine times in ten, but another choice of orbitals often changes a share by 10 to 60% of itself, and typically moves a centre by 0.1 eV, or by 0.3 for an early metal's d and 0.7 for a metal's p."}, "notes": ["Our DFT code projects the states on free atoms' orbitals, made orthogonal by Löwdin's method, and our own script averages over energy, so counts and shares are approximate.", "A shell's centre is the mean energy of the middle 80% of its filled states, over all its element's atoms, and its marks are the means around their 10% and 90% points. Its count includes its share of the bonds, so a formally empty shell has one too.", "In our tests against measurement (in arXiv:1505.05245 and arXiv:2007.11150), r²SCAN put the d states of Zn and Cd 1.6 to 3.2 eV too high.", "Energies are from the Fermi level, and states are counted down to −17 eV. A shell may have gaps between its marks, so its centre is a mean and needn't be a level. Weight in a distant band can pull a mark far out, and the centre too.", "Densities of states are of both spins, and are converged to about 5%, except beside narrow peaks and in dips. Those at the Fermi level are averaged over about 0.1 eV, so beside a steep edge they take in its tail.", "The rest of the states lies in shells that aren't named, such as most elements' outer s, or in no orbital, as between the atoms. Most metals' empty p shells aren't projected on, so their neighbours' counts and shares take in part of that weight."], "structure": {"cell": {"a": 3.335, "c": 19.677}, "sites": [["Zr", "2a", 0, 0, 0], ["Zr", "4f", "1/3", "2/3", 0.1326], ["Zn", "2b", 0, 0, 0.25], ["C", "4f", "1/3", "2/3", 0.572]], "relaxed_in": "r²SCAN", "starting_structure": "a calculated one from the Open Quantum Materials Database"}, "values": {"filled_shells": {"Zr 4d": {"electrons_per_atom": 2.9, "centre_eV": null, "lower_mark_eV": null, "upper_mark_eV": -0.4}, "Zn 3d": {"electrons_per_atom": 9.9, "centre_eV": -6.77, "lower_mark_eV": -6.9, "upper_mark_eV": -6.7}, "C 2p": {"electrons_per_atom": 3.3, "centre_eV": -2.91, "lower_mark_eV": -4.3, "upper_mark_eV": -1.9}}, "states_at_the_fermi_level_per_eV_per_atom": 0.41, "mean_states_per_eV_per_atom_in_ranges_from_the_fermi_level": {"−1.5 to 0 eV": 0.44, "−0.3 to 0 eV": 0.6, "0 to 0.3 eV": 0.32, "0 to 1.5 eV": 0.35}, "shares_at_the_fermi_level_percent": {"Zr 4d": 67, "C 2p": 9, "the rest": 24}, "states_at_the_fermi_level_per_eV_per_atom_of_its_element": {"Zr 4d": 0.54, "Zn 3d": 0.012, "C 2p": 0.1}}, "ground_state": {"method": "r²SCAN", "program": "our DFT code", "energy_above_hull_meV_per_atom": 65, "magnetic_order": "none"}, "notes_on_the_results": {"notes": ["Part of Zr 4d lies far down, among the s bands, which pull its lower mark down to −7.6 eV, and can pull its centre too, which comes out at −2.52 eV, so neither is given as a value.", "Within 1.5 eV of the Fermi level the density of states, per eV and atom and averaged over about 0.1 eV, is highest (0.81) at −0.35 eV. It stays above half of that from −0.88 to +0.03 eV. Within 1.5 eV of the Fermi level it is lowest (0.079) at the lower end of that range."]}, "run_times": {"this_property": ["Our DFT code, r²SCAN single point with density of states (12 atoms, 432 k-points, 2,116-point k-mesh for the density of states): 20 s on 16 vCPUs (AMD EPYC)."]}}